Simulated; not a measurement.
{"formula": "InBr", "space_group": "Cmcm", "property": "relaxed structure and ground state", "method": {"name": "optB86b-vdW", "program": "VASP 6.6.1", "in_general": "The crystal is relaxed with density functional theory in VASP, a plane-wave PAW code, using optB86b-vdW, a nonlocal van der Waals functional, with spin. DFT starts from a learned potential's guess (PET-MAD or PET-OMat) where that lies near the starting structure, and from the starting structure too where the guess goes far. A few collinear magnetic orders are tried wherever a moment survives, and the relaxation keeps the starting symmetry unless such an order lowers it. All this is at 0 K, for perfectly ordered crystals, without zero-point energy, spin–orbit coupling or a Hubbard U. VASP gives the energies, forces and stresses, and our own optimiser moves the atoms and the cell, with the stress corrected for the finite cutoff."}, "values": {"volume_Å3_per_atom": 31.73, "density_g_per_cm3": 5.1, "formation_energy_eV_per_atom": -0.696, "band_gap_eV": 1.03, "least_direct_gap_eV": 1.22, "magnetic_order": "none"}, "structure": {"cell": {"a": 4.494, "b": 12.272, "c": 4.602}, "sites": [["In", "4c", 0, 0.1054, 0.25], ["Br", "4c", 0, 0.3521, 0.25]], "relaxed_in": "optB86b-vdW", "starting_structure": "a measured one from the Crystallography Open Database", "before_relaxation": {"space_group": "Cmcm", "cell": {"a": 4.46, "b": 12.39, "c": 4.73}, "sites": [["In", "4c", 0, 0.114, 0.25], ["Br", "4c", 0, 0.34, 0.25]]}}, "measured": ["Measured at an unlisted temperature: a = 4.460 Å, b = 12.390 Å and c = 4.730 Å (Wyckoff, Crystal Structures, volume 1, 1963; COD 9008982). The relaxed volume is 2.9% smaller. In the measured cell, the relaxed fractional coordinates put every atom within 0.15 Å of its measured place."], "notes_on_the_results": {"notes": ["Relaxed InBr: space group Cmcm, 4 atoms in the primitive cell, 31.73 Å³ per atom, 5.10 g/cm³", "Neighbours: In has 5 Br (1 at 3.03 and 4 at 3.26 Å) and 2 In at 3.46 Å [2 more Br at 3.84 Å]. Br has 5 In (1 at 3.03 and 4 at 3.26 Å).", "Formation energy: −0.696 eV per atom, from tetragonal In (space group I4/mmm) and solid Br₂ (space group Cmce).", "Magnetism: no moments survive from a start with parallel spins.", "Band gap (optB86b-vdW): 1.03 eV, indirect, from a point near k = (0.54, 0, 0) to a point near k = (0, 1, 0.34). The least direct gap is 1.22 eV, at a point near k = (0, 1, 0.34). Here k is in the reciprocal axes of the conventional cell."]}, "run_times": {"this_calculation": ["VASP, optB86b-vdW single point (4 atoms, 36 k-points, spin-polarised, light settings): 18 s on 16 vCPUs (Intel Xeon).", "The learned potential PET-OMat, finite-difference Hessian to precondition DFT's relaxation, 2 runs (4 atoms): 7 to 8 s each on 4 vCPUs (Intel Xeon).", "VASP, optB86b-vdW relaxation, 2 runs (4 atoms): 60 s (36 k-points, 4 steps) and 2.1 min (160 k-points, 3 steps) on 16 vCPUs.", "VASP, optB86b-vdW single point with band energies (4 atoms, 72 k-points, bands at 152 k-points): 57 s on 16 vCPUs (Intel Xeon).", "Together these used 70 vCPU-minutes."]}}